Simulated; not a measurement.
{"formula": "La4N2Se3", "space_group": "C2/m", "property": "band gap under pressure", "method": {"name": "r²SCAN+rVV10, from cells of slightly less and more volume with the shape and atoms relaxed, at 0 K", "program": "dft", "known_error": "In our tests of r²SCAN on nine mostly stiff crystals without moments, the gap's dE/d ln V was on average 1.0 eV from the measured one and its dE/dP 7 meV per GPa, though a soft crystal's error per GPa can be many times that."}, "notes": ["The remaining notes are on the crystal's structure and ground state.", "The gap in r²SCAN+rVV10 is typically 20 to 30% too narrow, by our tests."], "caution": "Some of these results are doubtful; see the notes after them.", "structure": {"cell": {"a": 13.732, "b": 4.157, "c": 9.704, "beta": 124.32}, "sites": [["La", "4i", 0.1131, 0, 0.3967], ["La", "4i", 0.3086, 0, 0.8698], ["N", "4i", 0.3084, 0, 0.6423], ["Se", "2a", 0, 0, 0], ["Se", "4i", 0.384, 0, 0.2664]], "relaxed_in": "r²SCAN+rVV10", "starting_structure": "a guess, made by putting other elements into another crystal's structure, and relaxing or resizing it with learned potentials"}, "values": {"gap_slope_with_pressure_meV_per_GPa": -117, "gap_slope_with_log_volume_eV": 5.05, "least_direct_gap_slope_with_log_volume_eV": null, "hydrostatic_bulk_modulus_GPa": 43.3}, "ground_state": {"method": "r²SCAN+rVV10", "program": "dft", "energy_above_hull_meV_per_atom": 20, "band_gap_eV": 1.45, "magnetic_order": "none"}, "notes_on_the_results": {"notes": ["With 2% less and more volume (steps of 0.02 in ln V), and the shape and atoms relaxed, the pressure changes by +1.01 and −0.73 GPa, which is a bulk modulus of 43.3 GPa. Each 1% of volume changes a by 0.32%, b by 0.26% and c by 0.84%, and the angles too.", "The r²SCAN+rVV10 gap changes by −103 meV when squeezed and by +99 meV when stretched, so dE/d ln V is 5.05 eV and dE/dP is −116.7 meV per GPa.", "The least direct gap changes by −58 meV when squeezed and by +48 meV when stretched. Those make no single slope. The squeezed side alone gives a dE/d ln V of 2.89 eV and the stretched side 2.42, and neither counts as a result.", "The remaining notes are on the crystal's structure and ground state.", "The crystal lies 20 meV per atom above another structure of this formula, one built by analogy with a form of Ce₄N₂Se₃, in space group Pnma.", "Another structure of this formula, one from the Materials Project in space group C2/c, lies 18 meV per atom below the crystal."]}, "run_times": {"this_property": ["r²SCAN+rVV10 relaxation in a fixed cell, 9 runs (9 atoms, 200 k-points): from 9 s (1 step) to 21 s (5 steps) on 16 vCPUs, summing to 2.5 min.", "r²SCAN+rVV10 single point with band energies, 3 runs (9 atoms, 48 k-points, bands at 61 k-points): 4 to 8 s each on 16 vCPUs (AMD EPYC), summing to 19 s.", "Together these used 45 vCPU-minutes."]}}